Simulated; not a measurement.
{"series": "Ti(CH3CH(CH3)O)4* → Ti(CH3CH(CH3)O)3(CH3C(CH3)O)* + H*, on the clean faces of conductors", "what_changes": "the face", "about": "These values are gathered from the members' own records, and the series may have further members that aren't given here. A pair of members is compared in the methods that have both. The methods disagree on it if two put it in opposite orders, each by more than any stated margin, and it's otherwise too close to tell if one is within that margin. Signs are counted likewise. A percentage is null where the mean size is within the margin. Agreement between methods doesn't show that they're right.", "quantities": [{"quantity": "the reaction's energy, in eV", "methods_and_checks": ["Plane-wave PAW DFT. rev-vdW-DF2 made the structures and vibrations, from starts that learned potentials proposed, and r²SCAN+rVV10, optB88-vdW and RPBE are single points on those structures. optB88-vdW is close kin to rev-vdW-DF2, so their agreement shows little, and RPBE has no dispersion, so it binds large fragments too weakly. A star marks what is adsorbed. Each fragment is alone in its cell on a clean face, where a film that grows is crowded and rough. Energies are electronic, with no zero-point energy unless they say so. Against 9 binding energies of H, O and small molecules on Ru, Rh and Ir, derived from measurements, the mean absolute error was 0.33 eV (29% of the mean size) in rev-vdW-DF2, 0.49 (43%) in r²SCAN+rVV10, 0.33 (29%) in optB88-vdW and 0.29 (25%) in RPBE. In rev-vdW-DF2, all of them were too strong. RPBE's error is mostly that of NH₃ and two alkanes, which it binds too weakly or not at all. In rev-vdW-DF2, 7 differences between them of over 0.2 eV (0.61 on average) were 25% off, and 100% had the right sign. So rev-vdW-DF2 missed our pass mark (0.2 eV and 25%, with differences under 50% off and 85% right in sign). Trends between faces are barely tested. No measured case had a halogen, a precursor or a large ligand, or was on Mo or a compound. In all 26 whole reactions that were checked against tabulated enthalpies (of metal halides, carbonyls and RuO₄), all four methods put the way from the gaseous precursor to the film too far uphill, by a mean 1.6 to 1.9 eV a molecule (47% to 57% of the mean size). Their spread doesn't show this error, and how it's shared among the steps is unknown."], "members": [{"member": "Al₃Ti(110)", "rev-vdW-DF2": 0.53, "r²SCAN+rVV10": 0.59, "optB88-vdW": 0.54, "RPBE": 0.74}, {"member": "C49-TiSi₂(021)", "note": "Ti(CH3CH(CH3)O)4* is taken as it lands from the gas, with no full bond from its Ti to the slab. A form with one may be much lower, and may be the one in which it lands on another face.", "rev-vdW-DF2": -0.39, "r²SCAN+rVV10": -0.42, "optB88-vdW": -0.36, "RPBE": -0.28}, {"member": "C54-TiSi₂(111)", "rev-vdW-DF2": 0.66, "r²SCAN+rVV10": 0.7, "optB88-vdW": 0.69, "RPBE": 1.01}, {"member": "C54-TiSi₂(131)", "rev-vdW-DF2": 0.19, "r²SCAN+rVV10": 0.24, "optB88-vdW": 0.26, "RPBE": 0.86}, {"member": "TiN(100)", "rev-vdW-DF2": 1.35, "r²SCAN+rVV10": 1.18, "optB88-vdW": 1.3, "RPBE": 1.51}, {"member": "Ti₅Si₃(0001)", "note": "Ti(CH3CH(CH3)O)4* has no spin in r²SCAN+rVV10, which would make the slab a stronger magnet. Its energy includes rev-vdW-DF2's change with spin less the clean slab's, of 0.00 eV. Ti(CH3CH(CH3)O)3(CH3C(CH3)O)* has no spin in r²SCAN+rVV10, which would make the slab a stronger magnet. Its energy includes rev-vdW-DF2's change with spin less the clean slab's, of -0.01 eV. Ti(CH3CH(CH3)O)3(CH3C(CH3)O)* had the program's warning on its electronic state: unconfirmed state. H* has no spin in r²SCAN+rVV10, which would make the slab a stronger magnet. Its energy includes rev-vdW-DF2's change with spin less the clean slab's, of -0.03 eV. H* had the program's warning on its electronic state: changed order, unconfirmed state.", "rev-vdW-DF2": -0.53, "r²SCAN+rVV10": -0.54, "optB88-vdW": -0.51, "RPBE": 0.04}, {"member": "γ-TiAl(110)", "rev-vdW-DF2": 0.24, "r²SCAN+rVV10": 0.29, "optB88-vdW": 0.25, "RPBE": 0.48}], "agreement": {"margin": 0.05, "all methods but RPBE": {"on_each_member's_sign": {"agree": 7, "disagree": 0}, "on_each_pair's_order": {"agree": 20, "disagree": 0, "too_close_to_tell": 1}}, "all methods": {"on_each_member's_sign": {"agree": 6, "disagree": 0, "too_close_to_tell": 1}, "on_each_pair's_order": {"agree": 18, "disagree": 2, "too_close_to_tell": 1}}, "r²SCAN+rVV10 against rev-vdW-DF2": {"on_each_member's_sign": {"agree": 7, "disagree": 0}, "on_each_pair's_order": {"agree": 20, "disagree": 0, "too_close_to_tell": 1}, "mean_difference": -0.00143, "mean_absolute_difference_as_percent_of_the_mean_size": 10.5, "mean_absolute_difference_in_changes_between_members_as_percent_of_their_mean_size": 11.3}, "optB88-vdW against rev-vdW-DF2": {"on_each_member's_sign": {"agree": 7, "disagree": 0}, "on_each_pair's_order": {"agree": 20, "disagree": 0, "too_close_to_tell": 1}, "mean_difference": 0.0171, "mean_absolute_difference_as_percent_of_the_mean_size": 5.7, "mean_absolute_difference_in_changes_between_members_as_percent_of_their_mean_size": 5.2}, "RPBE against rev-vdW-DF2": {"on_each_member's_sign": {"agree": 6, "disagree": 0, "too_close_to_tell": 1}, "on_each_pair's_order": {"agree": 18, "disagree": 2, "too_close_to_tell": 1}, "mean_difference": 0.33, "mean_absolute_difference_as_percent_of_the_mean_size": 59.4, "mean_absolute_difference_in_changes_between_members_as_percent_of_their_mean_size": 32.7}}}, {"quantity": "the barrier, as the rise from the reactants to the highest of them, the top and the products, in eV", "methods_and_checks": ["Plane-wave PAW DFT. rev-vdW-DF2 made the structures and vibrations, from starts that learned potentials proposed, and r²SCAN+rVV10, optB88-vdW and RPBE are single points on those structures. optB88-vdW is close kin to rev-vdW-DF2, so their agreement shows little, and RPBE has no dispersion, so it binds large fragments too weakly. A star marks what is adsorbed. Each fragment is alone in its cell on a clean face, where a film that grows is crowded and rough. Energies are electronic, with no zero-point energy unless they say so. Against 15 barriers of small molecules on Ru, Rh, Ir and NiAl, derived from measurements (three are those of functionals that match molecular beams, one of them RPBE), the mean absolute error was 0.41 eV (46% of the mean size) in rev-vdW-DF2, 0.50 (55%) in r²SCAN+rVV10, 0.35 (39%) in optB88-vdW and 0.16 (18%) in RPBE. On average rev-vdW-DF2 put the 7 from the gas 0.56 eV (77%) too low, the 5 splittings on the surface 0.29 eV (31%) too low and the 3 recombinations 0.28 eV (22%) too high. In rev-vdW-DF2, 29 differences between them of over 0.2 eV (0.87 on average) were 58% off, and 86% had the right sign. So rev-vdW-DF2 missed our pass mark (0.2 eV and 25%, with differences under 50% off and 85% right in sign). RPBE met it. Trends between faces are barely tested. No measured case had a halogen, a precursor or a large ligand, or was on Mo or a silicide. In all 26 whole reactions that were checked against tabulated enthalpies (of metal halides, carbonyls and RuO₄), all four methods put the way from the gaseous precursor to the film too far uphill, by a mean 1.6 to 1.9 eV a molecule (47% to 57% of the mean size). Their spread doesn't show this error, and how it's shared among the steps is unknown."], "members": [{"member": "Al₃Ti(110)", "note": "The minimum just after the top lies 0.21 eV below the products apart, so the way back from there is that much higher.", "rev-vdW-DF2": 1.69, "r²SCAN+rVV10": 1.77, "optB88-vdW": 1.74, "RPBE": 1.8}, {"member": "C49-TiSi₂(021)", "note": "Ti(CH3CH(CH3)O)4* is taken as it lands from the gas, with no full bond from its Ti to the slab. A form with one may be much lower, and may be the one in which it lands on another face.", "rev-vdW-DF2": 1.23, "r²SCAN+rVV10": 1.24, "optB88-vdW": 1.29, "RPBE": 1.53}, {"member": "C54-TiSi₂(111)", "rev-vdW-DF2": 1.15, "r²SCAN+rVV10": 1.21, "optB88-vdW": 1.22, "RPBE": 1.64}, {"member": "C54-TiSi₂(131)", "rev-vdW-DF2": 1.24, "r²SCAN+rVV10": 1.29, "optB88-vdW": 1.32, "RPBE": 1.54}, {"member": "TiN(100)", "rev-vdW-DF2": 1.79, "r²SCAN+rVV10": 1.87, "optB88-vdW": 1.8, "RPBE": 1.76}, {"member": "Ti₅Si₃(0001)", "note": "Ti(CH3CH(CH3)O)4* has no spin in r²SCAN+rVV10, which would make the slab a stronger magnet. Its energy includes rev-vdW-DF2's change with spin less the clean slab's, of 0.00 eV. Ti(CH3CH(CH3)O)3(CH3C(CH3)O)* has no spin in r²SCAN+rVV10, which would make the slab a stronger magnet. Its energy includes rev-vdW-DF2's change with spin less the clean slab's, of -0.01 eV. Ti(CH3CH(CH3)O)3(CH3C(CH3)O)* had the program's warning on its electronic state: unconfirmed state. H* has no spin in r²SCAN+rVV10, which would make the slab a stronger magnet. Its energy includes rev-vdW-DF2's change with spin less the clean slab's, of -0.03 eV. H* had the program's warning on its electronic state: changed order, unconfirmed state. The top has no spin in r²SCAN+rVV10, which would make the slab a stronger magnet. Its energy includes rev-vdW-DF2's change with spin less the clean slab's, of -0.01 eV. The top had the program's warning on its electronic state: unconfirmed state.", "rev-vdW-DF2": 0.57, "r²SCAN+rVV10": 0.69, "optB88-vdW": 0.63, "RPBE": 1.09}, {"member": "γ-TiAl(110)", "rev-vdW-DF2": 1.63, "r²SCAN+rVV10": 1.73, "optB88-vdW": 1.7, "RPBE": 1.73}], "agreement": {"margin": 0.05, "all methods but RPBE": {"on_each_member's_sign": {"agree": 7, "disagree": 0}, "on_each_pair's_order": {"agree": 18, "disagree": 0, "too_close_to_tell": 3}}, "all methods": {"on_each_member's_sign": {"agree": 7, "disagree": 0}, "on_each_pair's_order": {"agree": 15, "disagree": 2, "too_close_to_tell": 4}}, "r²SCAN+rVV10 against rev-vdW-DF2": {"on_each_member's_sign": {"agree": 7, "disagree": 0}, "on_each_pair's_order": {"agree": 18, "disagree": 0, "too_close_to_tell": 3}, "mean_difference": 0.0714, "mean_absolute_difference_as_percent_of_the_mean_size": 5.4, "mean_absolute_difference_in_changes_between_members_as_percent_of_their_mean_size": 8.8}, "optB88-vdW against rev-vdW-DF2": {"on_each_member's_sign": {"agree": 7, "disagree": 0}, "on_each_pair's_order": {"agree": 19, "disagree": 0, "too_close_to_tell": 2}, "mean_difference": 0.0571, "mean_absolute_difference_as_percent_of_the_mean_size": 4.3, "mean_absolute_difference_in_changes_between_members_as_percent_of_their_mean_size": 5.1}, "RPBE against rev-vdW-DF2": {"on_each_member's_sign": {"agree": 7, "disagree": 0}, "on_each_pair's_order": {"agree": 16, "disagree": 2, "too_close_to_tell": 3}, "mean_difference": 0.256, "mean_absolute_difference_as_percent_of_the_mean_size": 19.9, "mean_absolute_difference_in_changes_between_members_as_percent_of_their_mean_size": 51.0}}}]}